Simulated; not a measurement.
{"formula": "In4SnS4", "space_group": "Pa-3", "property": "orbital make-up of the electronic states", "method": {"name": "r²SCAN+rVV10, with Löwdin's projections of the states", "program": "our DFT code", "known_error": "In our tests on 61 crystals, our DFT code and VASP agreed within 0.05 eV on a centre and 1 point on a share nine times in ten, but another choice of orbitals often changes a share by 10 to 60% of itself, and typically moves a centre by 0.1 eV, or by 0.3 for an early metal's d and 0.7 for a metal's p."}, "notes": ["Our DFT code projects the states on free atoms' orbitals, made orthogonal by Löwdin's method, and our own script averages over energy, so counts and shares are approximate.", "A shell's centre is the mean energy of the middle 80% of its filled states, over all its element's atoms, and its marks are the means around their 10% and 90% points. Its count includes its share of the bonds, so a formally empty shell has one too.", "Energies are from the valence-band top, and states are counted down to −17 eV. A shell may have gaps between its marks, so its centre is a mean and needn't be a level. Weight in a distant band can pull a mark far out, and the centre too.", "The shares of the highest filled and the lowest empty state are means over any states that are degenerate with them. Those within 0.3 eV can differ, since a flatter band nearby can outweigh that state.", "The rest of the states lies in shells that aren't named, such as most elements' outer s, or in no orbital, as between the atoms.", "These states are calculated without spin–orbit coupling, which would split In 5p and Sn 5p.", "The remaining notes are on the crystal's structure and ground state.", "The gap in r²SCAN+rVV10 is typically 20 to 30% too narrow, by our tests."], "values": {"filled_shells": {"In 5s": {"electrons_per_atom": 1.0, "centre_eV": -5.07, "lower_mark_eV": -10.5, "upper_mark_eV": -1.4}, "In 5p": {"electrons_per_atom": 1.6, "centre_eV": null, "lower_mark_eV": null, "upper_mark_eV": -0.6}, "Sn 5s": {"electrons_per_atom": 1.3, "centre_eV": -6.6, "lower_mark_eV": -7.5, "upper_mark_eV": -3.4}, "Sn 5p": {"electrons_per_atom": 2.8, "centre_eV": -1.42, "lower_mark_eV": -4.9, "upper_mark_eV": -0.3}, "S 3p": {"electrons_per_atom": 4.6, "centre_eV": -2.34, "lower_mark_eV": -5.0, "upper_mark_eV": -0.6}}, "shares_within_0.3_eV_of_the_valence_band_top_percent": {"S 3p": 52, "Sn 5p": 24, "In 5p": 15, "In 5s": 7, "the rest": 2}, "shares_within_0.3_eV_of_the_conduction_band_bottom_percent": {"In 5s": 47, "S 3p": 22, "Sn 5s": 13, "In 5p": 6, "Sn 5p": 1, "the rest": 13}, "shares_of_the_highest_filled_state_percent": {"S 3p": 63, "Sn 5p": 18, "In 5p": 11, "In 5s": 5, "the rest": 2}, "shares_of_the_lowest_empty_state_percent": {"In 5s": 51, "S 3p": 18, "Sn 5s": 13, "In 5p": 3, "the rest": 15}}, "structure": {"cell": {"a": 12.416}, "sites": [["In", "8c", 0.2287, 0.2287, 0.2287], ["In", "24d", 0.0267, 0.5676, 0.7304], ["Sn", "8c", 0.0995, 0.0995, 0.0995], ["S", "8c", 0.4248, 0.4248, 0.4248], ["S", "24d", 0.073, 0.741, 0.176]], "relaxed_in": "r²SCAN+rVV10", "starting_structure": "a calculated one from the Materials Project"}, "ground_state": {"method": "r²SCAN+rVV10", "program": "our DFT code", "energy_above_hull_meV_per_atom": 0, "magnetic_order": "none"}, "notes_on_the_results": {"notes": ["Part of In 5p lies far down, among the s bands, which pull its lower mark down to −12.2 eV, and can pull its centre too, which comes out at −4.30 eV, so neither is given as a value."]}, "run_times": {"this_property": ["Our DFT code, r²SCAN+rVV10 single point with density of states (72 atoms, 3×3×3 k-mesh, 5×5×5 k-mesh for the density of states): 4.3 min on 16 vCPUs (AMD EPYC)."]}}